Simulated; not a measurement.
{"formula": "Sc16O15", "space_group": "R-3m", "property": "surface energy and work function", "of": {"face": "(1 0 -1 4)", "terminations": ["Sc8O7, with Sc8O8 at 2.22 Å beneath it as cut", "Sc8O8, with Sc8O7 at 2.22 Å beneath it as cut"]}, "method": {"name": "r²SCAN on a slab", "program": "dft", "known_error": "In our r²SCAN tests, work functions were 0.2 eV too low on average and up to 0.7 (37 faces of 16 crystals), and five elements' mean surface energies within 21% of measurement; compounds' are untested."}, "notes": ["The surface stress is rough: in our test on one face of a metal, it went from 0.8 to 1.9 N/m with the mesh and the thickness.", "The cut breaks 22.7 Sc–Sc (3.09 to 3.19 Å) and 18.9 Sc–O (2.20 to 2.25 Å) bonds per nm², for the two new faces together.", "The slab's two sides differ, so its energy and stress are their means, and any pair of numbers is in the order of the terminations.", "The slab is bare and stoichiometric. A learned potential (PET-OMat) chose its cut and starting positions, from which r²SCAN relaxed it, with its middle held. A reconstruction may have been missed, and no other thickness was tried."], "caution": "Some of these results are doubtful; see the notes after them.", "structure": {"cell": {"a": 6.297, "c": 30.786}, "sites": [["Sc", "6c", 0, 0, 0.1256], ["Sc", "6c", 0, 0, 0.3765], ["Sc", "18h", 0.1659, 0.8341, 0.2091], ["Sc", "18h", 0.167, 0.833, 0.9581], ["O", "3a", 0, 0, 0], ["O", "6c", 0, 0, 0.2506], ["O", "9d", 0.5, 0, 0.5], ["O", "9e", 0.5, 0, 0], ["O", "18h", 0.1632, 0.8368, 0.0827]], "relaxed_in": "r²SCAN", "starting_structure": "a calculated one from the Materials Project", "slab": {"atoms": 93, "thickness_A": 13.3, "surface_cell": {"a": 6.3, "b": 12.58, "gamma": 90.0}}}, "values": {"mean_surface_energy_J_per_m2": 1.11, "work_function_eV": [2.43, 2.47], "mean_tensile_surface_stress_averaged_over_directions_N_per_m": 3.6, "outer_atoms_move_out_from_slab_middle_A": [{"O": 0.06, "Sc": -0.07}, {"O": 0.06, "Sc": -0.07}]}, "ground_state": {"method": "r²SCAN", "program": "dft", "energy_above_hull_meV_per_atom": 86, "magnetic_order": "none"}, "notes_on_the_results": {"notes": ["Those differ slightly, which adds to the error of any difference between the runs, and can by itself fail a check."]}, "run_times": {"this_property": ["The learned potential PET-OMat, first guess at the structure, which DFT may not use (31 atoms): 11 s on 4 vCPUs (AMD EPYC).", "The learned potential PET-OMat, screening and relaxations of candidate slabs, 4 runs: from 49 s (at most 112 atoms, 1 face) to 2.4 min (at most 200 atoms, 7 faces) on 16 vCPUs, summing to 6.5 min.", "r²SCAN relaxation in a fixed cell (93 atoms, 18 k-points, cell with vacuum, 8 steps): 65 s on one H100 GPU.", "r²SCAN single point (93 atoms, 45 k-points, cell with vacuum): 20 s on one H100 GPU.", "r²SCAN single point, 8 runs: from 41 s (31 atoms, 81 k-points, cell with vacuum) to 5.1 min (62 atoms, 45 k-points, cell with vacuum) on 16 vCPUs (Intel Xeon), summing to 19 min.", "r²SCAN single point (31 atoms, 585 k-points): 6.2 min on 4 vCPUs (Intel Xeon 6975P-C).", "r²SCAN relaxation in a fixed cell, 5 runs (cell with vacuum): from 27 s (31 atoms, 36 k-points, 6 steps) to 6.0 min (62 atoms, 24 k-points, 8 steps) on 16 vCPUs, summing to 16 min.", "Together these used 12 vCPU-hours and 85 s of an H100.", "These runs were for 6 cuts of its faces together."]}}